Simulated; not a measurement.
{"formula": "V12NiSn3", "space_group": "Pmmm", "property": "altermagnetism and spin splitting", "method": {"name": "r²SCAN", "program": "The DFT code and BoltzTraP2 26.3.1", "known_error": "Its classing of a given order agreed with a second analysis for all 137 antiferromagnets in our tests, and r²SCAN overstated the largest splitting by 40% in the one metal that we set against photoemission (Yang et al., arXiv:2405.12575)."}, "notes": ["In the calculated order, spins are opposed in all of the V3–V3 pairs at 2.29 Å and in all of the V1–V1 pairs at 2.33 Å. An element's sites are numbered as they come in the structure. The real crystal's pattern can be another.", "The remaining notes are on the crystal's structure and ground state.", "r²SCAN can give a metal moments that are too large, or that the real one lacks, and can choose the wrong order."], "caution": "The crystal's structure or ground state is in some doubt; see the notes after the results.", "structure": {"cell": {"a": 4.912, "b": 4.923, "c": 9.857}, "sites": [["V", "2m", 0, 0.2633, 0], ["V", "2n", 0, 0.2462, 0.5], ["V", "2s", 0.5, 0, 0.1163], ["V", "2s", 0.5, 0, 0.3715], ["V", "4x", 0.256, 0.5, 0.2355], ["Ni", "1f", 0.5, 0.5, 0], ["Sn", "1h", 0.5, 0.5, 0.5], ["Sn", "2q", 0, 0, 0.2484]], "relaxed_in": "r²SCAN", "starting_structure": "a guess, made by putting other elements into a known structure and scaling its cell"}, "values": {"is_altermagnet": true, "largest_spin_moment_within_a_sphere_μB": 1.29, "wave_type": "d", "mean_splitting_in_the_top_1_eV_of_filled_states_eV": 0.028, "mean_splitting_in_the_bottom_1_eV_of_empty_states_eV": 0.034, "largest_splitting_in_those_filled_states_eV": 0.175, "largest_spin_polarisation_of_a_current_percent": 9, "is_clearly_below_other_sorts_of_order": false, "best_other_order_less_best_altermagnet_meV_per_magnetic_atom": null}, "ground_state": {"method": "r²SCAN", "program": "dft", "energy_above_hull_meV_per_atom": 57, "magnetic_order": "antiferromagnetic"}, "notes_on_the_results": {"notes": ["It is an altermagnet, of d-wave type. No translation or inversion takes one spin's atoms to the other's, but a twofold rotation does. So the two spins' bands are split, with a sign that changes across two surfaces through Γ. Of the orders that were searched, the best that isn't an altermagnet came out no higher than it. That compares the best order of each sort on the structure and k-points of the search's rougher runs, and so leaves out what each gains by relaxing. An order that alternates from cell to cell is no altermagnet. For each of the 7 distinct ways to double the cell, the one that is most like this order was also run, with no atom moved from this order's own relaxed structure. The lowest of those, which alternates across the (010) planes, lies 4.9 meV per V higher.", "The splittings leave out spin–orbit coupling, and are between each band and the same band of the other spin at its k-point. A mean splitting is over a mesh of 1,009 k-points that is skewed to keep off the planes where symmetry allows no splitting. The largest splitting found in the top 1 eV of the filled states is 0.17 eV, between −0.61 and −0.44 eV from the Fermi level, at a point near k = (0.3, 0.33, 0.4). Bands are paired in order of energy, which understates a splitting where they cross. By BoltzTraP2, at 300 K and with one relaxation time for both spins, a current is polarised by up to 9%, one way roughly along [2 0 1] and the other way roughly along [2 0 −1]. Here k is in the reciprocal axes of the conventional cell.", "The remaining notes are on the crystal's structure and ground state.", "In its magnetic order, a distortion strains the crystal by up to 0.3% and shifts atoms by up to 0.08 Å, which is averaged out in the structure that is given."]}, "run_times": {"this_property": ["r²SCAN single point with band energies, 2 runs (16 atoms, 384 k-points, bands at 252 k-points, spin-polarised): 4.0 to 4.1 min each on 16 vCPUs (Intel Xeon).", "BoltzTraP2, band interpolation and Boltzmann transport for one spin (16 atoms, 12 bands, 451 irreducible k-points): 4 s on 16 vCPUs (AMD EPYC).", "r²SCAN single point, 8 runs (spin-polarised): from 1.7 min (16 atoms, 192 k-points) to 10 min (32 atoms, 96 k-points) on 16 vCPUs, summing to 41 min.", "Together these used 13 vCPU-hours."]}}